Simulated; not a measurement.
{"title": "The residual resistivity of ZrN (rock salt) with vacancies on sites of Zr, 12.0 for each 100 of all its sites, which is 24% of its Zr sites", "composition, at.%": {"Zr": 43.2, "N": 56.8}, "the perfect crystal": "ZrN (rock salt), Fm-3m (225)", "series": ["The residual resistivity of ZrN (rock salt) with vacancies on sites of Zr", "The residual resistivity of ZrN (rock salt) with defects, about 12 for each 100 of all the crystal's sites", "The residual resistivity of nitrides with vacancies on sites of the other element, about 12 for each 100 of all the crystal's sites"], "method": "The Kubo–Greenwood formula, summed by our own script on the levels and velocities of plane-wave PAW DFT in VASP 6.6.1, in r²SCAN, PBEsol and LDA, all on structures that PBEsol relaxed at 520 eV on 2×2×2 k-points. Each method has one self-consistent run on each cell, on 8 other inequivalent k-points, at 400 eV, with a Gaussian smearing of 0.1 eV and the PBE PAW datasets N and Zr_sv. The runs have no spin, and no moments were tried. A periodic cell conducts perfectly by itself, so each one's conductivity, as a mean over directions, was summed with an added scattering rate η of 0.1 to 0.5 eV (a Lorentzian's half width), and fitted to 1/(ρ + aη) + cη. The result is the cells' mean ρ, and the extrapolation is our own. The atoms are at rest, so it leaves out phonons, as well as grain boundaries, surfaces, spin–orbit coupling and localisation beyond the cell.", "structures found by": "Three supercells of different shapes each had 104 Zr and 104 N sites. In each, 25 random Zr atoms were taken out. Each cell was shaken and relaxed on the learned potential PET-MAD, and PBEsol then relaxed its atoms and its cell. The disorder is frozen in, and wasn't annealed. We didn't calculate whether the crystal would hold so much, or would hold it in this form, so a real film may instead have other defects, clusters or a second phase.", "our tests": "We compared about 680 of our results with about 3 defects for each 100 sites, in PBEsol, with the dilute limit by another method and program, which they needn't match exactly. In hosts with ample carriers, about 530 defects with no spin gave a median of 0.99 times that limit, with four fifths between 0.78 and 1.22 times, and all between 0.3 and 2.5. Another 70 weak scatterers, whose limit is under 5 µΩ·cm, gave 0.8 to 2.3 times, and 34 that were run with spin 0.2 to 1.9. In semimetals and other hosts with few carriers, 46 gave 0.1 to 3.3 times. That leaves out the cases that we call unresolved and ten whose guests lay in another place, and no larger amount was compared. The functionals share these errors, so their spread is no bound on them.", "lab check": "This method narrowly passed its lab check on crystals. r²SCAN (or PBEsol, for three with moments) was off by a factor of 1.32 on average, where our limit for passing is 1.35, against the measured residual resistivities of 21 crystals with 2 to 26% of vacancies or solutes. It gave 0.6 to 1.3 times the measured value, but 3.5 times for one nitride whose perfect crystal is unstable. It put in the right order all ten pairs that differ only in amount, and whose measured values differ by over 20%. None had interstitials or exchanged atoms, and none was of NiAl, TiN, Ru, Mo, Rh or Ir.", "doubts": ["Some of these results are doubtful; see the notes after them."], "results": {"r²SCAN": {"the residual resistivity, in µΩ·cm": 1680, "the same from each cell alone, µΩ·cm": [1130, 1960, 1940], "the same from η of 0.2 to 0.6 eV, µΩ·cm": 1980, "the same for the perfect crystal, which should give zero, µΩ·cm": 0.1, "states at the Fermi level, per eV and atom": 0.081, "the perfect crystal's states there": 0.31}, "PBEsol": {"the residual resistivity, in µΩ·cm": 1590, "the same from each cell alone, µΩ·cm": [1160, 1880, 1720], "the same from η of 0.2 to 0.6 eV, µΩ·cm": 1880, "the same for the perfect crystal, which should give zero, µΩ·cm": 0.1, "states at the Fermi level, per eV and atom": 0.084, "the perfect crystal's states there": 0.32}, "LDA": {"the residual resistivity, in µΩ·cm": 1570, "the same from each cell alone, µΩ·cm": [1160, 1850, 1690], "the same from η of 0.2 to 0.6 eV, µΩ·cm": 1860, "the same for the perfect crystal, which should give zero, µΩ·cm": 0.1, "states at the Fermi level, per eV and atom": 0.085, "the perfect crystal's states there": 0.32}}, "the methods' range, as % of their mean": 7, "the resistivity over the number of defects for each 100 of all the sites, µΩ·cm": {"r²SCAN": 140, "PBEsol": 130, "LDA": 130}, "each element's rough share of the states at the Fermi level within the atoms' spheres, in r²SCAN, %": {"Zr": 76, "N": 24}, "the relaxed cells, in PBEsol": {"density, g/cm³": 5.87, "the perfect crystal's density, g/cm³": 7.4, "swelling over the perfect crystal with as many sites, % by volume (unsure by 0.5 points or more)": -0.3, "the largest principal strain of any cell against the perfect crystal, at equal volumes, % (unsure by up to 2 points)": 1.1, "rms move of the atoms from their sites, Å": 0.27, "shortest and typical distance from an atom of the first element to the nearest of the second, Å": {"Zr–Zr": [2.94, 3.13], "Zr–N": [1.92, 2.08], "N–N": [2.53, 2.96]}}, "the first cell": {"vectors, Å": [[6.848, -9.116, 6.86], [-11.354, -6.762, 0.042], [4.594, -6.78, -11.386]], "atoms, Å": [["N", -1.94, -17.94, -4.57], ["N", -2.24, -9.06, -9.11], ["N", 6.92, -16.09, -2.09], ["N", 9.39, -13.65, -2.17], ["N", 0.2, -18.14, -2.29], ["N", 2.47, -11.53, -6.84], ["N", 4.67, -9.01, -6.8], ["N", -4.48, -13.55, -6.74], ["N", 0.2, -15.82, -4.51], ["N", 2.07, -13.62, -4.74], ["N", 4.42, -11.13, -4.68], ["N", -4.78, -15.53, -4.46], ["N", 2.31, -15.98, -2.41], ["N", 4.74, -13.56, -2.23], ["N", 6.79, -11.12, -2.13], ["N", -2.42, -15.7, -2.15], ["N", -4.55, -9.04, -6.82], ["N", 4.81, -16.08, -0.21], ["N", 6.98, -13.66, 0.29], ["N", -2.35, -18.14, -0.03], ["N", -2.19, -11.22, -7.03], ["N", -0.11, -8.94, -6.69], ["N", 2.36, -6.6, -7.14], ["N", -6.94, -11.3, -6.79], ["N", -2.35, -13.43, -4.53], ["N", 0.21, -11.38, -4.31], ["N", 2.26, -9.31, -4.34], ["N", 4.57, -6.71, -4.64], ["N", -4.81, -11.2, -4.25], ["N", -0.24, -13.63, -2.45], ["N", 2.15, -11.28, -2.22], ["N", 4.53, -8.92, -2.27], ["N", -4.61, -13.47, -2.22], ["N", -0.24, -16.06, -0.1], ["N", 2.37, -13.66, 0.24], ["N", 4.57, -11.21, 0.25], ["N", -4.61, -15.81, 0.07], ["N", -4.75, -6.9, -4.32], ["N", 4.65, -13.48, 2.58], ["N", 6.81, -11.32, 2.13], ["N", -2.29, -15.84, 2.33], ["N", -2.33, -9.11, -4.52], ["N", 0.08, -6.78, -4.48], ["N", 2.25, -4.31, -4.5], ["N", -6.82, -9.02, -4.81], ["N", -2.22, -11.33, -2.02], ["N", 0.05, -9.12, -2.24], ["N", 2.31, -6.9, -2.13], ["N", -6.89, -11.41, -2.38], ["N", -2.45, -13.61, 0.09], ["N", 0.05, -11.24, 0.07], ["N", 2.31, -9.09, 0.01], ["N", 4.54, -6.92, 0.03], ["N", -4.35, -11.34, 0.12], ["N", 0.04, -13.63, 2.32], ["N", 2.35, -11.46, 2.15], ["N", 4.56, -9.1, 2.37], ["N", -4.56, -13.62, 2.36], ["N", -6.88, -6.85, -2.56], ["N", -4.33, -4.91, -2.16], ["N", 4.5, -11.4, 4.66], ["N", -4.53, -15.76, 4.64], ["N", -4.35, -9.09, -2.17], ["N", -2.08, -6.92, -2.04], ["N", 0.06, -4.71, -2.24], ["N", -9.1, -8.97, -2.49], ["N", -2.11, -9.09, 0.16], ["N", 0.06, -6.81, 0.11], ["N", 2.08, -4.62, -0.16], ["N", -6.6, -9.02, 0.3], ["N", -2.12, -11.37, 2.38], ["N", 0.1, -9.04, 2.31], ["N", 2.31, -6.97, 2.13], ["N", -6.59, -11.43, 2.43], ["N", -2.35, -13.56, 4.57], ["N", -0.02, -11.08, 4.59], ["N", 2.33, -9.02, 4.38], ["N", 4.66, -6.97, 4.46], ["N", 0.25, -18.1, -6.74], ["N", -6.77, -4.3, 0.07], ["N", 0.04, -9.3, -11.14], ["N", 9.31, -16.1, -4.56], ["N", 0.24, -20.36, -4.51], ["N", -4.39, -6.88, 0.11], ["N", -2.24, -4.6, 0.02], ["N", -0.19, -2.3, 0.24], ["N", -9.19, -6.64, 0.01], ["N", -4.47, -9.12, 2.38], ["N", -2.32, -6.85, 2.33], ["N", -0.14, -4.53, 2.31], ["N", -4.59, -15.64, -8.85], ["N", 2.42, -15.85, -6.82], ["N", 4.49, -13.57, -6.98], ["N", 6.76, -11.16, -6.69], ["N", -2.27, -15.65, -7.04], ["N", 2.45, -18.1, -4.55], ["N", 4.55, -15.92, -4.54], ["N", 7.46, -12.94, -4.07], ["N", -2.26, -13.45, -8.94], ["N", 0.05, -11.45, -9.21], ["N", 2.22, -9.12, -9.16], ["N", 4.65, -6.79, -9.14], ["N", -4.47, -11.28, -9.31], ["N", -0.07, -13.75, -6.82], ["Zr", 8.19, -12.29, -5.8], ["Zr", 2.58, -20.43, -4.62], ["Zr", 4.85, -18.04, -4.57], ["Zr", -0.12, -13.62, -9.08], ["Zr", 2.24, -11.28, -8.89], ["Zr", 4.66, -9.08, -9.01], ["Zr", -0.32, -15.93, -6.75], ["Zr", 2.29, -13.58, -6.81], ["Zr", 4.72, -11.4, -6.73], ["Zr", 0.07, -18.05, -4.51], ["Zr", 2.43, -15.7, -4.48], ["Zr", 0.17, -20.4, -2.36], ["Zr", 2.46, -18.07, -2.15], ["Zr", 4.68, -15.52, -2.17], ["Zr", -4.38, -13.58, -9.17], ["Zr", -2.21, -11.27, -9.04], ["Zr", 0.1, -9.05, -8.93], ["Zr", 2.07, -6.6, -9.27], ["Zr", -4.32, -15.88, -6.61], ["Zr", -2.28, -13.23, -6.71], ["Zr", 4.43, -6.74, -6.87], ["Zr", -0.07, -13.56, -4.6], ["Zr", 2.38, -11.53, -4.37], ["Zr", 4.38, -8.99, -4.68], ["Zr", -2.64, -18.53, -2.74], ["Zr", 0.23, -15.67, -2.15], ["Zr", 5.65, -12.31, -3.4], ["Zr", 0.09, -18.15, -0.07], ["Zr", 6.58, -11.62, -0.08], ["Zr", -2.27, -9.05, -6.69], ["Zr", -0.06, -6.77, -6.72], ["Zr", 2.23, -4.52, -6.91], ["Zr", -4.52, -13.36, -4.63], ["Zr", 0.17, -9.25, -4.68], ["Zr", -4.59, -15.82, -2.43], ["Zr", -2.34, -13.55, -2.38], ["Zr", 0.06, -11.51, -2.21], ["Zr", 2.34, -9.15, -2.25], ["Zr", 4.4, -6.73, -2.34], ["Zr", -2.33, -15.89, -0.1], ["Zr", 2.52, -11.77, -0.12], ["Zr", 4.56, -9.14, -0.03], ["Zr", -2.33, -18.08, 2.31], ["Zr", 0.06, -15.84, 2.19], ["Zr", 2.5, -13.88, 2.16], ["Zr", 4.57, -11.41, 2.49], ["Zr", -6.9, -11.22, -4.57], ["Zr", -4.52, -9.06, -4.65], ["Zr", 0.0, -4.59, -4.48], ["Zr", -4.77, -11.19, -2.18], ["Zr", -2.22, -9.09, -2.44], ["Zr", 0.09, -6.84, -2.43], ["Zr", 2.36, -4.19, -2.17], ["Zr", -4.63, -13.51, 0.11], ["Zr", -2.14, -11.44, 0.09], ["Zr", 0.13, -9.14, 0.06], ["Zr", 2.35, -6.63, 0.02], ["Zr", -4.57, -15.87, 2.51], ["Zr", -2.11, -13.64, 2.41], ["Zr", 0.25, -11.56, 2.48], ["Zr", 2.34, -9.17, 2.34], ["Zr", 4.42, -6.67, 2.4], ["Zr", -1.97, -16.12, 4.77], ["Zr", 4.34, -9.09, 4.76], ["Zr", -4.89, -6.92, -2.21], ["Zr", -2.3, -4.6, -2.23], ["Zr", -4.69, -9.11, 0.13], ["Zr", -2.22, -6.85, 0.05], ["Zr", 0.08, -4.38, 0.01], ["Zr", -4.56, -11.36, 2.4], ["Zr", -2.17, -9.1, 2.39], ["Zr", 0.24, -6.72, 2.35], ["Zr", -4.57, -13.55, 4.73], ["Zr", -2.11, -11.31, 4.65], ["Zr", 4.92, -15.67, -6.59], ["Zr", -4.71, -4.62, -0.09], ["Zr", -2.41, -2.31, -0.05], ["Zr", 0.03, -0.19, -0.09], ["Zr", -7.14, -9.45, 2.15]]}, "notes_on_the_results": {"doubts": ["In r²SCAN the cells differ so much that the value is over 15% unsure.", "In r²SCAN, PBEsol and LDA the cells have so few levels near the Fermi level that the extrapolation is doubtful.", "Above about 300 µΩ·cm, localisation and the functionals' too small gaps matter, so the true value may be far higher. It may even be an insulator, for which this method gives a finite value too."]}, "run_times": ["relaxations with the learned potential PET-MAD, and not DFT, 4 runs (183 to 208 atoms): 28 to 87 s each on 4 vCPUs (AMD EPYC).", "PBEsol relaxation, in VASP, 4 runs (183 to 208 atoms): 1,912 to 5,993 s each on 32 vCPUs (AMD EPYC).", "r²SCAN single point with optical matrix elements, in VASP, 6 runs (183 to 208 atoms): 1,809 to 3,456 s each on 32 vCPUs (AMD EPYC, Intel Xeon).", "PBEsol single point with optical matrix elements, in VASP, 6 runs (183 to 208 atoms): 1,309 to 1,989 s each on 32 vCPUs (AMD EPYC, Intel Xeon).", "LDA single point with optical matrix elements, in VASP, 6 runs (183 to 208 atoms): 1,223 to 2,841 s each on 32 vCPUs (AMD EPYC, Intel Xeon)."]}